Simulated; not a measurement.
{"formula": "Ba6Ag3O", "space_group": "Cmc2_1", "property": "electric field gradients and quadrupole couplings", "method": {"name": "r²SCAN", "program": "dft", "known_error": "In our tests on 74 crystals, 83 quadrupole couplings of various elements lay typically 10% from the measured ones, and within 25% four times in five, though small ones can be far off."}, "notes": ["The gradients are for atoms at rest. Vzz is the tensor's principal value of largest size. A coupling is the size of eQVzz/h, for the isotope's tabulated quadrupole moment Q (Stone, IAEA, INDC(NDS)-0833, 2021). A site's number counts its element's sites in the structure's order."], "structure": {"cell": {"a": 12.992, "b": 16.459, "c": 7.857}, "sites": [["Ba", "4a", 0, 0.0549, 0], ["Ba", "4a", 0, 0.2193, 0.4032], ["Ba", "8b", 0.1528, 0.2662, 0.9429], ["Ba", "8b", 0.1661, 0.4776, 0.4211], ["Ag", "4a", 0, 0.3926, 0.7008], ["Ag", "8b", 0.1674, 0.1037, 0.6436], ["O", "4a", 0, 0.2024, 0.0831]], "relaxed_in": "r²SCAN", "starting_structure": "a calculated one from the Alexandria database"}, "values": {"sites": {"Ba1": {"Vzz_1e21_V_per_m2": -15.3, "asymmetry": 0.09, "isotope": "137Ba", "quadrupole_coupling_size_MHz": 87.2, "highest_NQR_line_MHz": 43.6}, "Ba2": {"Vzz_1e21_V_per_m2": -17.6, "asymmetry": 0.18, "isotope": "137Ba", "quadrupole_coupling_size_MHz": 100, "highest_NQR_line_MHz": 50.5}, "Ba3": {"Vzz_1e21_V_per_m2": -14.2, "asymmetry": 0.35, "isotope": "137Ba", "quadrupole_coupling_size_MHz": 81.2, "highest_NQR_line_MHz": 41.4}, "Ba4": {"Vzz_1e21_V_per_m2": 5.3, "asymmetry": 0.46, "isotope": "137Ba", "quadrupole_coupling_size_MHz": 30.2, "highest_NQR_line_MHz": 15.6}, "Ag1": {"Vzz_1e21_V_per_m2": 3.8, "asymmetry": 0.72}, "Ag2": {"Vzz_1e21_V_per_m2": 4.14, "asymmetry": 0.67}, "O": {"Vzz_1e21_V_per_m2": 0.3, "asymmetry": 0.4, "Vzz_axis": "at 60° to its shortest bond (to Ba)", "isotope": "17O", "quadrupole_coupling_size_MHz": 0.184, "highest_NQR_line_MHz": 0.054}}}, "ground_state": {"method": "r²SCAN", "program": "dft", "energy_above_hull_meV_per_atom": 43, "magnetic_order": "none"}, "notes_on_the_results": {"notes": ["By Löwdin's projections, O's p orbital along the axis of Vzz holds 1.65 electrons, and the two across it 1.66 each on average. These counts move charge from anions to cations, so they compare only between sites with like neighbours, and to about 0.03 electron. In our tests an imbalance of under 0.2 electron followed the gradient poorly.", "At Ba1, Ba2, Ba3, Ba4, Ag1 and Ag2, a coarser mesh of k-points may change the gradient by up to a quarter, or by 0.04 × 10²¹ V/m² where it is small."]}, "run_times": {"this_property": ["r²SCAN single point with electric field gradients, 2 runs (20 atoms): 31 s (120 k-points) and 62 s (240 k-points) on 16 vCPUs (AMD EPYC).", "r²SCAN single point (20 atoms, 120 k-points): 66 s on 16 vCPUs (Intel Xeon).", "Together these used 42 vCPU-minutes."]}}